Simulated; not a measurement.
{"formula": "SrCa5O6", "space_group": "C2/m", "property": "band gap", "method": {"name": "HSE06, without phonons or spin–orbit coupling, but for the values that name the coupling", "program": "dft", "known_error": "In our tests on four oxides of alkali or alkaline-earth metals to which it gave over 4 eV, HSE06 was 1.0 to 1.7 eV narrower than the measured band gap."}, "notes": ["Coordinates of k are in the reciprocal axes of the conventional cell.", "In hindsight, the tests on four oxides probably overstate HSE06's error by about a fifth, since for Li₂O and CaO they set its indirect gap against a measured one that is probably direct. With its direct gaps for those two, HSE06 is about 0.8 to 1.35 eV too narrow."], "values": {"band_gap_eV": 5.19, "gap_type": "indirect", "valence_top_at": "Γ", "conduction_bottom_at": "zone-boundary point k = (0, 1, 0)", "least_direct_gap_eV": 5.48, "least_direct_gap_at": "zone-boundary point k = (0.5, 0.5, −0.5)", "band_gap_with_spin_orbit_eV": 5.18}, "structure": {"cell": {"a": 5.954, "b": 10.314, "c": 5.949, "beta": 109.48}, "sites": [["Sr", "2a", 0, 0, 0], ["Ca", "2d", 0, 0.5, 0.5], ["Ca", "4g", 0, 0.3334, 0], ["Ca", "4h", 0, 0.1683, 0.5], ["O", "4i", 0.2582, 0, 0.7434], ["O", "8j", 0.2433, 0.3281, 0.7462]], "relaxed_in": "r²SCAN", "starting_structure": "a calculated one from the Alexandria database"}, "ground_state": {"method": "r²SCAN", "program": "dft", "energy_above_hull_meV_per_atom": 19, "band_gap_eV": 4.1, "magnetic_order": "none"}, "notes_on_the_results": {"notes": ["The gap with spin–orbit coupling is HSE06's, less the 0.01 eV that the coupling takes from the gap in r²SCAN on this structure."]}, "run_times": {"this_property": ["HSE06 single point with band energies (12 atoms, 36 k-points, bands at 1 k-point): 22 s on 16 vCPUs (AMD EPYC).", "r²SCAN+SOC single point with band energies (12 atoms, 60 k-points, with a search for the band edges): 1.7 min on 16 vCPUs (AMD EPYC).", "Together these used 34 vCPU-minutes.", "Of these, the runs added for a study of the band edges with spin–orbit coupling used 28 vCPU-minutes."]}}